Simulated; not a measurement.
{"formula": "Sc2Pt2Al", "space_group": "C2/c", "property": "relaxed structure and formation energy", "method": {"name": "r²SCAN", "program": "dft", "known_error": "On alloys and other crystals with few anions or none in our tests, it missed measured formation enthalpies by 0.05 eV per atom and volumes by 1.5% on average. Its competing phases and elements may have used any of our builds. Put on one zero, their energies agreed within 0.13 meV per atom in nine of ten, but about one magnetic run in fifty ended in another state."}, "notes": ["A learned potential took the relaxation's first steps, and DFT finished it. No distortion of lower symmetry was looked for, except any that an order of spins or orbitals brings, so the crystal may be unstable against one.", "The values with spin–orbit coupling rest on a further run, with no atom moved. All the others leave it out.", "The hull is built from a list of measured and predicted phases of these elements, in the same method. Most of those were relaxed by a learned potential and then loosely by DFT, which in a few left the potential's cell as it was.", "In our tests the cohesive energies of 22 transition metals missed by 0.4 eV per atom on average, and a compound carries its elements' errors in proportion.", "The states at the Fermi level are averaged over about 0.1 eV.", "The formation energy is relative to hcp Sc (ferromagnetic in r²SCAN, unlike the real metal; the moments lower that metal by about 40 meV per Sc atom), fcc Pt and fcc Al.", "Our list of phases has no other structure of this formula, so none was compared."], "values": {"formation_energy_eV_per_atom": -1.186, "energy_above_hull_meV_per_atom": 81, "cohesive_energy_eV_per_atom": 5.79, "band_gap_eV": 0.0, "states_at_fermi_level_per_eV_per_atom": 0.57, "unenhanced_sommerfeld_coefficient_mJ_per_K2_per_mol_of_atoms": 1.35, "density_g_per_cm3": 9.22, "volume_Å3_per_atom": 18.27, "magnetic_order": "none", "formation_energy_with_spin_orbit_eV_per_atom": -1.178, "band_gap_with_spin_orbit_eV": 0.0, "states_at_fermi_level_with_spin_orbit_per_eV_per_atom": 0.61, "dimensions_of_bonding": 3, "is_polar": false, "nearest_neighbours_Å": {"Pt–Al": 2.51, "Sc–Pt": 2.75}, "neighbours": {"Sc": "6 Pt at 2.75 to 3.05 Å, 4 Al at 3.10 to 3.24 Å and 5 Sc at 3.34 to 3.60 Å", "Pt": "2 Al at 2.51 and 2.55 Å, 2 Pt at 2.60 and 2.86 Å and 6 Sc at 2.75 to 3.05 Å", "Al": "4 Pt (2 at 2.51 and 2 at 2.55 Å) and 8 Sc at 3.10 to 3.24 Å [distorted icosahedron]"}, "lowest_mixture_of_other_formulas": [{"formula": "ScPtAl", "space_group": "Pnma", "share_of_atoms": 0.6, "formation_energy_eV_per_atom": -1.232, "structure_is_by_analogy": true}, {"formula": "ScPt", "space_group": "Cmcm", "share_of_atoms": 0.4, "formation_energy_eV_per_atom": -1.32, "structure_is_from": "OQMD"}], "energy_above_that_mixture_meV_per_atom": 81}, "structure": {"cell": {"a": 9.597, "b": 5.202, "c": 7.576, "beta": 104.94}, "sites": [["Sc", "8f", 0.1514, 0.1531, 0.151], ["Pt", "8f", 0.1293, 0.362, 0.5018], ["Al", "4e", 0, 0.6675, 0.25]], "relaxed_in": "r²SCAN", "before_relaxation": {"source": "a calculated one from the Alexandria database", "space_group": "C2/c", "cell": {"a": 9.634, "b": 5.246, "c": 7.572, "beta": 105.12}, "sites": [["Sc", "8f", 0.1521, 0.1511, 0.151], ["Pt", "8f", 0.1293, 0.3644, 0.5007], ["Al", "4e", 0, 0.6754, 0.25]]}}, "notes_on_the_results": {"notes": ["The ScPt in the mixture lies 15 meV per atom below a measured form, which is in space group Pm-3m (COD 1523662).", "No lower state came from starting with parallel or opposed spins."]}, "run_times": {"relaxation_and_ground_state": ["The learned potential PET-MAD, first guess at the structure, which DFT may not use (10 atoms): 9 s on 4 vCPUs (Intel Xeon).", "r²SCAN single point, 2 runs (10 atoms): 15 s (192 k-points, light settings) and 19 s (64 k-points, spin-polarised) on 4 vCPUs (Intel Xeon).", "r²SCAN single point, 9 runs: from 8 s (10 atoms, 192 k-points, spin-polarised, light settings) to 26 s (20 atoms, 96 k-points, spin-polarised, light settings) on 16 vCPUs, summing to 2.1 min.", "r²SCAN relaxation (10 atoms, 200 k-points, 7 steps): 8 s on 16 vCPUs (Intel Xeon).", "r²SCAN single point with band energies (10 atoms, 240 k-points, bands at 356 k-points): 19 s on 16 vCPUs (Intel Xeon).", "r²SCAN single point with density of states (10 atoms, 108 k-points, 864-point k-mesh for the density of states): 9 s on 16 vCPUs (Intel Xeon).", "r²SCAN+SOC single point with density of states (10 atoms, 108 k-points, 864-point k-mesh for the density of states): 63 s on 16 vCPUs (Intel Xeon).", "Together these used 64 vCPU-minutes."]}}